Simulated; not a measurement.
{"material": "amorphous Si₉Se₉₁", "family": "selector and phase-change alloys", "design": {"base": "Se", "second": "Si", "second_percent": 9, "third": null, "third_percent": 0, "fourth": null, "fourth_percent": 0}, "nominal_atomic_percent": {"Se": 91.0, "Si": 9.0}, "method": "One cell of this glass, which learned potentials quenched from the melt and DFT then relaxed. One cell's values scatter about the glass's. The melts were cooled under a load, which was chosen to bring six trial glasses near their measured densities. So fast a quench leaves more disorder than a real glass has, and the composition may really crystallise or unmix. VASP then calculated the cells in r²SCAN+rVV10 at one k-point, without spin. A cell counts as relaxed if no force is over 0.15 eV/Å. A learned potential proposes how the ions follow a strain or a field, and directions in which it slides are pinned. That can leave one cell's modulus a fifth too high. The moduli are Voigt's averages, an upper bound. Neighbours are counted within 0.4 Å of the sum of their covalent radii but not across four-membered rings, and their means are over the atoms. The mean bond length averages each kind of bond's median. The formation energy is from the elements' crystals and molecules, whose runs had their own cutoff and k-meshes, with no correction. The electrons' responses are plain r²SCAN's. The spectrum is of independent electrons on a finer mesh, with the empty bands raised by HSE06's shift. Tauc's line is fitted where α is 100,000 to 400,000 per cm. The index is at 1550 nm, from that spectrum alone. The index leaves out the defects' absorption, below the Tauc gap or under 0.25 eV in r²SCAN. A nearly gapless cell's index can be a fifth from the others'.", "check_against_measurements": {"summary": "Against measurements on chalcogenide films and glasses, this method's mean error, and its root-mean-square error in a change, were: density 3% low and 4% (32 cases, and 1 with no value); Young's modulus 14% low and 20% (32 cases); index 7% high and 11% (18 cases); dielectric constant κ 4% high and 24% (8 cases, and 2 with no value); Tauc gap 22% low and 29% (27 cases). Over amorphous materials of all sorts, they were 1% high and 2% for 50 bond lengths, and 1% high and 13% for 53 coordination numbers. Between like materials the Tauc gap did no better than predicting no change. There were too few cases to judge dielectric constant κ. No formation energy or thermal conductivity was compared.", "properties": {"density": {"bar": "met", "least_change_taken_as_resolved": "10%"}, "Young's modulus": {"bar": "missed, with an error in a change of 20%, against a bar of 13% and 44% for predicting no change", "least_change_taken_as_resolved": "22%"}, "refractive index": {"bar": "missed, with an error in a change of 11%, against a bar of 3.5% and 22% for predicting no change", "least_change_taken_as_resolved": "13%"}, "mean bond length": {"bar": "missed, with an error in a change of 2.7% among films, against a bar of 2% and 22% for predicting no change", "least_change_taken_as_resolved": "4%"}, "mean coordination number": {"bar": "missed, with an error in a change of 13% (15% among films), against a bar of 10% and 69% for predicting no change", "least_change_taken_as_resolved": "17%"}}, "failed": {"Tauc gap, between like materials": "an error in a change of 29%, against a bar of 9% and 24% for predicting no change"}}, "atoms_in_the_cell": {"Se": 91, "Si": 9}, "density_g_per_cm3": 4.125, "youngs_modulus_gpa": 15.127, "mean_coordination": 2.18, "mean_bond_length_angstrom": 2.345, "formation_energy_ev_per_atom": -0.036, "static_dielectric_constant": 8.834, "refractive_index": 2.644, "tauc_gap_ev": 1.333, "bulk_modulus_gpa": 10.961, "shear_modulus_gpa": 5.955, "electronic_dielectric_constant": 7.054, "hse06_gap_between_levels_at_gamma_ev": 1.585, "failures": [], "structure_from_the_learned_potential": {"cubic_cell_side_angstrom": 14.509, "positions_angstrom": {"Se": [[0.622, 10.945, 1.366], [5.687, 8.545, 4.703], [0.619, 4.184, 4.773], [6.044, 2.002, 13.697], [10.195, 1.654, 3.216], [9.412, 7.232, 5.99], [5.263, 14.101, 4.152], [11.905, 6.621, 3.521], [8.561, 7.016, 14.045], [12.355, 4.646, 2.402], [6.981, 12.214, 13.051], [8.287, 9.22, 10.933], [10.517, 0.568, 9.87], [4.123, 5.059, 3.406], [13.174, 12.739, 11.247], [11.791, 9.961, 2.885], [7.382, 2.317, 8.806], [8.767, 14.336, 3.934], [3.197, 13.772, 5.366], [3.81, 1.154, 11.294], [5.292, 10.826, 7.577], [11.932, 12.363, 2.793], [2.747, 10.706, 0.244], [11.859, 0.113, 6.5], [9.245, 7.648, 1.758], [7.357, 2.555, 0.974], [13.367, 8.198, 14.295], [11.749, 11.037, 10.506], [2.308, 12.467, 10.113], [8.361, 4.675, 3.471], [9.011, 10.98, 5.93], [13.7, 4.964, 0.462], [1.797, 7.609, 4.151], [4.077, 10.015, 5.79], [7.456, 6.016, 5.059], [4.668, 3.825, 9.633], [12.823, 1.533, 12.736], [9.032, 1.055, 7.933], [2.624, 2.56, 12.83], [5.101, 14.38, 8.491], [0.546, 13.009, 7.339], [3.115, 5.82, 7.051], [6.543, 10.098, 14.085], [11.678, 6.291, 9.135], [6.544, 6.021, 11.788], [11.329, 3.907, 9.288], [9.473, 3.273, 14.315], [9.901, 3.281, 4.788], [1.538, 2.006, 4.288], [4.111, 11.886, 1.664], [1.493, 4.73, 0.833], [14.446, 2.315, 11.259], [12.579, 8.557, 6.541], [14.199, 4.709, 11.768], [11.437, 7.211, 11.238], [8.125, 4.631, 8.527], [4.494, 3.805, 13.619], [7.461, 13.824, 0.156], [5.033, 8.634, 2.464], [2.156, 2.039, 7.92], [14.402, 1.068, 3.014], [0.649, 11.395, 11.299], [13.719, 7.625, 12.077], [5.833, 7.492, 8.69], [11.802, 11.249, 8.195], [12.601, 2.336, 6.14], [13.221, 2.93, 8.36], [13.461, 13.253, 5.562], [2.822, 6.444, 10.94], [8.378, 11.116, 2.514], [4.466, 13.977, 0.534], [13.005, 6.373, 5.704], [6.373, 12.885, 7.149], [14.16, 0.062, 14.045], [9.65, 12.191, 7.811], [8.962, 3.097, 12.123], [4.536, 9.304, 11.794], [9.054, 0.72, 11.611], [1.213, 10.852, 6.657], [1.012, 1.347, 0.883], [2.736, 8.779, 10.345], [3.664, 13.417, 11.842], [13.617, 10.578, 14.199], [2.545, 6.864, 0.466], [4.917, 2.663, 5.905], [14.508, 9.169, 7.775], [0.968, 5.458, 9.944], [10.278, 10.32, 13.817], [9.886, 13.896, 0.376], [4.552, 0.95, 2.41], [8.366, 8.966, 7.069]], "Si": [[8.427, 9.148, 13.217], [3.824, 0.872, 6.862], [6.303, 5.434, 9.577], [2.439, 5.537, 4.865], [3.366, 7.062, 2.576], [3.712, 3.693, 7.548], [6.288, 8.094, 10.841], [9.967, 9.792, 1.524], [9.727, 12.933, 2.415]]}}, "structure_relaxed_by_dft": {"cubic_cell_side_angstrom": 14.414, "positions_angstrom": {"Se": [[0.432, 11.488, 1.417], [5.98, 8.56, 4.523], [0.624, 4.193, 4.587], [6.34, 2.695, 13.323], [10.116, 1.725, 2.813], [9.26, 6.926, 6.421], [5.491, 14.044, 4.096], [11.675, 6.484, 3.523], [7.945, 6.864, 14.246], [12.277, 4.606, 2.307], [7.319, 12.165, 12.654], [8.187, 8.744, 10.926], [10.634, 0.392, 9.314], [4.146, 5.188, 3.354], [12.956, 12.656, 11.031], [11.616, 9.637, 2.869], [7.304, 2.155, 8.886], [8.809, 14.313, 3.719], [3.384, 13.619, 5.137], [3.823, 1.073, 11.546], [5.27, 10.623, 7.679], [11.69, 11.967, 3.451], [2.517, 10.977, 0.284], [11.977, 0.175, 6.106], [8.87, 7.477, 1.973], [7.86, 2.524, 0.783], [13.402, 8.443, 14.386], [11.565, 10.949, 10.287], [2.283, 12.544, 10.284], [7.726, 4.583, 3.7], [8.826, 10.64, 5.787], [13.608, 5.176, 0.44], [1.76, 7.678, 4.117], [4.27, 9.728, 5.786], [7.635, 5.263, 5.943], [4.387, 3.697, 9.618], [12.841, 1.694, 12.369], [8.925, 1.128, 7.691], [2.75, 2.689, 12.839], [4.908, 14.204, 8.498], [0.736, 12.716, 7.352], [3.034, 5.765, 6.977], [6.422, 10.251, 13.791], [11.376, 6.281, 9.426], [5.864, 6.012, 11.999], [11.346, 3.859, 9.449], [9.778, 3.062, 13.877], [9.689, 3.335, 4.39], [1.677, 2.133, 3.957], [4.155, 12.041, 1.502], [1.508, 4.872, 0.793], [0.224, 2.571, 11.125], [12.361, 8.365, 6.568], [14.221, 4.873, 11.719], [11.386, 7.119, 11.57], [8.039, 4.491, 9.203], [4.402, 3.334, 0.163], [7.96, 13.751, 14.233], [4.987, 8.808, 2.391], [2.042, 1.926, 7.748], [14.331, 1.131, 2.866], [0.516, 11.232, 10.941], [13.695, 7.866, 12.162], [5.694, 7.28, 8.719], [11.744, 11.18, 7.955], [12.418, 2.496, 6.022], [13.176, 3.078, 8.192], [14.088, 13.721, 5.501], [2.638, 6.637, 10.67], [8.213, 11.061, 2.384], [4.802, 14.085, 0.45], [12.87, 6.221, 5.634], [6.328, 12.718, 7.331], [14.075, 0.162, 13.675], [9.605, 12.061, 7.46], [8.956, 2.385, 11.809], [4.396, 9.519, 11.568], [9.403, 0.062, 11.234], [1.157, 10.561, 6.49], [1.004, 1.386, 0.702], [2.694, 8.927, 9.989], [3.22, 13.356, 12.373], [13.342, 10.874, 14.222], [2.54, 6.977, 0.419], [4.902, 2.614, 5.877], [14.347, 8.939, 7.691], [0.655, 5.804, 9.739], [10.144, 9.868, 13.761], [10.308, 13.495, 0.352], [4.864, 1.124, 2.361], [7.939, 8.807, 7.033]], "Si": [[8.177, 8.9, 13.198], [3.778, 0.785, 6.745], [6.015, 5.294, 9.809], [2.405, 5.587, 4.773], [3.368, 7.193, 2.542], [3.586, 3.616, 7.461], [6.012, 8.012, 10.859], [9.729, 9.551, 1.579], [9.774, 12.706, 2.422]]}}, "run_times": ["melt and quench on a learned NEP in LAMMPS, and an anneal on PET-MAD-S 1.6, 6 runs (100 atoms): 1,095 to 1,357 s each on 4 vCPUs (AMD EPYC).", "r²SCAN+rVV10 relaxation in VASP, 6 runs (100 atoms): 757 to 3,310 s each on 16 vCPUs (AMD EPYC).", "r²SCAN response to a field in VASP, 2 runs (100 atoms): 1,314 to 2,876 s each on 16 vCPUs (AMD EPYC, Intel Xeon).", "r²SCAN+rVV10 force constants in VASP, 2 runs (100 atoms): 434 to 540 s each on 16 vCPUs (AMD EPYC).", "r²SCAN+rVV10 elastic constants in VASP, 6 runs (100 atoms): 632 to 1,214 s each on 16 vCPUs (AMD EPYC, Intel Xeon).", "HSE06 levels in VASP, 4 runs (100 atoms): 175 to 307 s each on 16 vCPUs (AMD EPYC, Intel Xeon).", "r²SCAN optical spectrum in VASP, 4 runs (100 atoms): 441 to 855 s each on 16 vCPUs (AMD EPYC).", "r²SCAN response to a field in VASP, with no result, 2 runs: 69 to 8,486 s each on 16 vCPUs (AMD EPYC)."]}